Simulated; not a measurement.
{"formula": "BaSr2Cu", "space_group": "Cmcm", "property": "one free layer's structure and bands, and the energy to peel it off the crystal", "method": {"name": "r²SCAN+rVV10", "program": "dft", "known_error": "In our tests its exfoliation energies lay within the wide scatter of measurements for three crystals and 35% under the one measurement for a fourth, and of gapless layers only graphene has been compared, whose work function it put 0.3 eV too low."}, "notes": ["The layer's values leave out spin–orbit coupling.", "The layer was relaxed with about 14 Å of vacuum between its images, keeping its symmetry, and wasn't tested for distortions or unstable vibrations. Its cell is converged to about 0.3% by its stress, with any steps made between relaxations in fixed cells.", "The space group and the ground state are the bulk crystal's, as are the sizes of the errors in the later notes, though their warnings about the method hold for the layer too."], "caution": "Some of these results are doubtful; see the notes after them.", "values": {"exfoliation_energy_meV_per_Å2": 46.8, "exfoliation_energy_meV_per_atom": 278, "layer_band_gap_eV": 0.0, "layer_states_at_fermi_level_per_eV_per_atom": 1.16, "layer_work_function_eV": 2.72, "layer_magnetic_order": "none", "layer_thickness_between_outermost_nuclei_Å": 4.61, "layer_strain_when_freed_percent": {"least": -0.1, "greatest": 0.2}, "layer_spacing_in_the_crystal_Å": 7.22, "shortest_contact_between_layers_Å": 4.48}, "structure": {"free_layer": {"layer_group_in_its_standard_setting": "pmmn", "cell": {"a": 4.28, "b": 11.085, "gamma": 90.0}, "columns": ["element", "x", "y", "height_Å"], "atoms": [["Ba", 0.75, 0.25, -2.306], ["Ba", 0.25, 0.75, 2.306], ["Sr", 0.25, 0.5749, -1.439], ["Sr", 0.25, 0.9251, -1.439], ["Sr", 0.75, 0.0749, 1.439], ["Sr", 0.75, 0.4251, 1.439], ["Cu", 0.25, 0.25, -0.014], ["Cu", 0.75, 0.75, 0.014]], "relaxed_in": "r²SCAN+rVV10"}, "bulk_crystal": {"cell": {"a": 4.273, "b": 14.445, "c": 11.091}, "sites": [["Ba", "4c", 0, 0.0924, 0.25], ["Sr", "8f", 0, 0.3558, 0.0738], ["Cu", "4c", 0, 0.7579, 0.25]], "relaxed_in": "r²SCAN+rVV10", "starting_structure": "a calculated one from the Alexandria database"}}, "ground_state": {"method": "r²SCAN+rVV10", "program": "dft", "energy_above_hull_meV_per_atom": 90, "magnetic_order": "none"}, "notes_on_the_results": {"notes": ["Those differ slightly, which adds to the error of any difference between the runs, and can by itself fail a check.", "The shortest contact between the crystal's layers is Sr–Sr, which may be partly a chemical bond, unlike those in the van der Waals crystals of our tests."]}, "run_times": {"this_property": ["r²SCAN+rVV10 single point, 6 runs (8 atoms, 585 k-points): 19 to 39 s each on 16 vCPUs (AMD EPYC), summing to 2.7 min.", "r²SCAN+rVV10 single point, 2 runs (8 atoms, 65 k-points, cell with vacuum): 66 to 68 s each on 4 vCPUs (AMD EPYC).", "r²SCAN+rVV10 single point, 2 runs (8 atoms, 65 k-points, spin-polarised, cell with vacuum): 3.6 to 3.8 min each on 16 vCPUs (AMD EPYC).", "r²SCAN+rVV10 relaxation in a fixed cell, 4 runs (8 atoms, 65 k-points, cell with vacuum): from 46 s (2 steps) to 92 s (5 steps) on 16 vCPUs, summing to 4.4 min.", "r²SCAN+rVV10 single point with band energies (8 atoms, 65 k-points, bands at 84 k-points, cell with vacuum): 40 s on 16 vCPUs (AMD EPYC).", "Together these used 4.2 vCPU-hours."]}}